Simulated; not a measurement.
{"formula": "K7CaGd2B15O30", "space_group": "R32", "property": "Raman spectrum", "method": {"name": "harmonic modes at Γ, from force constants by displacements in r²SCAN, and Born charges and Raman tensors by perturbation theory in PBEsol, with Placzek's formula for a powder's areas at 532 nm and 300 K, off resonance", "program": "The DFT code, with our own scripts for the modes, their symmetries and their areas", "known_error": "In our tests on 11 magnets with a gap, ten of them with a U, half of 62 measured Raman lines were met within 1.2%, and nine in ten within 3.8%."}, "notes": ["Strongest means of largest area. Widths aren't calculated, and a narrow line may stand taller.", "At third order the DFT code takes a magnet only in a GGA without a U, whose gap is usually far too narrow, and the response may then be several times too large. So the lines' areas, the permittivity and any longitudinal frequency are unsettled, and nothing that rests on them counts as a value.", "Only a few kinds of bond are examined in naming a mode's motion, so it may also stretch others.", "Polar modes are given at their transverse frequencies, with only the Raman area that is scattered within about 15 cm⁻¹ of those. Their longitudinal and oblique waves scatter at other frequencies, and are left out of the lines, the total and the shares.", "Scattering by magnons is left out.", "Wavevectors q are in the reciprocal axes of the conventional cell.", "The remaining notes are on the crystal's structure and ground state.", "The gap in r²SCAN is typically 20 to 30% too narrow, by our tests.", "r²SCAN can choose the wrong magnetic order, or give one to a crystal that really has none."], "caution": "Some of these results are doubtful; see the notes after them.", "structure": {"cell": {"a": 13.43, "c": 14.934}, "sites": [["K", "3a", 0, 0, 0], ["K", "9d", 0.4967, 0, 0], ["K", "9e", 0.4687, 0, 0.5], ["Ca", "3b", 0, 0, 0.5], ["Gd", "6c", 0, 0, 0.2768], ["B", "9d", 0.7529, 0, 0], ["B", "18f", 0.0801, 0.5626, 0.2741], ["B", "18f", 0.0972, 0.8679, 0.1385], ["O", "18f", 0.0061, 0.8206, 0.0796], ["O", "18f", 0.0122, 0.4971, 0.2018], ["O", "18f", 0.0286, 0.5928, 0.3407], ["O", "18f", 0.0569, 0.1659, 0.2022], ["O", "18f", 0.0685, 0.1426, 0.6119]], "relaxed_in": "r²SCAN", "starting_structure": "a measured one from the Crystallography Open Database"}, "values": {"lines_allowed_by_symmetry": 79, "strongest_line_cm-1": null, "strongest_line_percent_of_area": null, "strongest_line_efficiency_1e-9_per_cm_per_sr": null, "total_efficiency_1e-9_per_cm_per_sr": null, "lines": [{"frequency_cm-1": 37, "symmetry": "E", "area_percent_of_strongest": null, "kinetic_energy_and_motion": "K 90%"}, {"frequency_cm-1": 51, "symmetry": "A1", "area_percent_of_strongest": null, "kinetic_energy_and_motion": "O 71%, K 18%; bends B₅O₁₀ groups"}, {"frequency_cm-1": 57, "symmetry": "E", "area_percent_of_strongest": null, "kinetic_energy_and_motion": "Gd 47%, O 34%"}, {"frequency_cm-1": 64, "symmetry": "E", "area_percent_of_strongest": null, "kinetic_energy_and_motion": "O 51%, K 30%"}, {"frequency_cm-1": 72, "symmetry": "E", "area_percent_of_strongest": null, "kinetic_energy_and_motion": "O 63%"}, {"frequency_cm-1": 76, "symmetry": "E", "area_percent_of_strongest": null, "kinetic_energy_and_motion": "O 56%, K 18%"}, {"frequency_cm-1": 85, "symmetry": "A1", "area_percent_of_strongest": null, "kinetic_energy_and_motion": "K 53%, O 33%"}, {"frequency_cm-1": 87, "symmetry": "E", "area_percent_of_strongest": null, "kinetic_energy_and_motion": "O 57%, K 23%"}, {"frequency_cm-1": 90, "symmetry": "A1", "area_percent_of_strongest": null, "kinetic_energy_and_motion": "O 56%, Gd 23%"}, {"frequency_cm-1": 100, "symmetry": "E", "area_percent_of_strongest": null, "kinetic_energy_and_motion": "K 41%, O 40%"}, {"frequency_cm-1": 104, "symmetry": "A1", "area_percent_of_strongest": null, "kinetic_energy_and_motion": "K 40%, Gd 36%, O 20%"}, {"frequency_cm-1": 105, "symmetry": "E", "area_percent_of_strongest": null, "kinetic_energy_and_motion": "K 46%, O 38%"}, {"frequency_cm-1": 112, "symmetry": "E", "area_percent_of_strongest": null, "kinetic_energy_and_motion": "K 81%"}, {"frequency_cm-1": 122, "symmetry": "A1", "area_percent_of_strongest": null, "kinetic_energy_and_motion": "K 77%, O 20%"}, {"frequency_cm-1": 123, "symmetry": "E", "area_percent_of_strongest": null, "kinetic_energy_and_motion": "K 56%, O 29%"}, {"frequency_cm-1": 129, "symmetry": "E", "area_percent_of_strongest": null, "kinetic_energy_and_motion": "K 87%"}, {"frequency_cm-1": 139, "symmetry": "E", "area_percent_of_strongest": null, "kinetic_energy_and_motion": "O 61%, K 27%"}, {"frequency_cm-1": 156, "symmetry": "E", "area_percent_of_strongest": null, "kinetic_energy_and_motion": "O 48%, K 37%"}, {"frequency_cm-1": 168, "symmetry": "E", "area_percent_of_strongest": null, "kinetic_energy_and_motion": "K 50%, O 45%"}, {"frequency_cm-1": 170, "symmetry": "E", "area_percent_of_strongest": null, "kinetic_energy_and_motion": "O 53%, Ca 22%, K 17%"}, {"frequency_cm-1": 178, "symmetry": "A1", "area_percent_of_strongest": null, "kinetic_energy_and_motion": "O 86%; shifts B₅O₁₀ groups"}, {"frequency_cm-1": 180, "symmetry": "E", "area_percent_of_strongest": null, "kinetic_energy_and_motion": "O 75%, K 16%"}, {"frequency_cm-1": 182, "symmetry": "E", "area_percent_of_strongest": null, "kinetic_energy_and_motion": "O 66%, K 24%; bends B₅O₁₀ groups"}, {"frequency_cm-1": 187, "symmetry": "A1", "area_percent_of_strongest": null, "kinetic_energy_and_motion": "O 88%; bends B₅O₁₀ groups"}, {"frequency_cm-1": 214, "symmetry": "E", "area_percent_of_strongest": null, "kinetic_energy_and_motion": "O 78%"}, {"frequency_cm-1": 232, "symmetry": "E", "area_percent_of_strongest": null, "kinetic_energy_and_motion": "O 66%, Gd 16%"}, {"frequency_cm-1": 233, "symmetry": "E", "area_percent_of_strongest": null, "kinetic_energy_and_motion": "O 67%, Gd 20%"}, {"frequency_cm-1": 238, "symmetry": "E", "area_percent_of_strongest": null, "kinetic_energy_and_motion": "O 54%, Ca 33%"}, {"frequency_cm-1": 238, "symmetry": "A1", "area_percent_of_strongest": null, "kinetic_energy_and_motion": "O 61%, Gd 26%"}, {"frequency_cm-1": 284, "symmetry": "E", "area_percent_of_strongest": null, "kinetic_energy_and_motion": "O 76%, B 19%; bends B₅O₁₀ groups"}, {"frequency_cm-1": 290, "symmetry": "A1", "area_percent_of_strongest": null, "kinetic_energy_and_motion": "O 78%, B 21%; bends B₅O₁₀ groups"}, {"frequency_cm-1": 348, "symmetry": "E", "area_percent_of_strongest": null, "kinetic_energy_and_motion": "O 91%; bends B₅O₁₀ groups"}, {"frequency_cm-1": 368, "symmetry": "E", "area_percent_of_strongest": null, "kinetic_energy_and_motion": "O 93%; bends B₅O₁₀ groups"}, {"frequency_cm-1": 375, "symmetry": "A1", "area_percent_of_strongest": null, "kinetic_energy_and_motion": "O 93%; bends B₅O₁₀ groups"}, {"frequency_cm-1": 377, "symmetry": "E", "area_percent_of_strongest": null, "kinetic_energy_and_motion": "O 94%; bends B₅O₁₀ groups"}, {"frequency_cm-1": 388, "symmetry": "A1", "area_percent_of_strongest": null, "kinetic_energy_and_motion": "O 95%; bends B₅O₁₀ groups"}, {"frequency_cm-1": 391, "symmetry": "E", "area_percent_of_strongest": null, "kinetic_energy_and_motion": "O 97%; bends B₅O₁₀ groups"}, {"frequency_cm-1": 403, "symmetry": "E", "area_percent_of_strongest": null, "kinetic_energy_and_motion": "O 97%; bends B₅O₁₀ groups"}, {"frequency_cm-1": 427, "symmetry": "A1", "area_percent_of_strongest": null, "kinetic_energy_and_motion": "O 98%; bends B₅O₁₀ groups"}, {"frequency_cm-1": 489, "symmetry": "E", "area_percent_of_strongest": null, "kinetic_energy_and_motion": "O 80%, B 19%; bends B₅O₁₀ groups"}, {"frequency_cm-1": 494, "symmetry": "E", "area_percent_of_strongest": null, "kinetic_energy_and_motion": "O 79%, B 19%; bends B₅O₁₀ groups"}, {"frequency_cm-1": 500, "symmetry": "A1", "area_percent_of_strongest": null, "kinetic_energy_and_motion": "O 78%, B 21%; bends B₅O₁₀ groups"}, {"frequency_cm-1": 543, "symmetry": "E", "area_percent_of_strongest": null, "kinetic_energy_and_motion": "O 80%, B 19%; bends B₅O₁₀ groups"}, {"frequency_cm-1": 605, "symmetry": "E", "area_percent_of_strongest": null, "kinetic_energy_and_motion": "O 69%, B 30%; bends B₅O₁₀ groups"}, {"frequency_cm-1": 612, "symmetry": "A1", "area_percent_of_strongest": null, "kinetic_energy_and_motion": "O 63%, B 37%; bends B₅O₁₀ groups"}, {"frequency_cm-1": 617, "symmetry": "E", "area_percent_of_strongest": null, "kinetic_energy_and_motion": "O 67%, B 33%; bends B₅O₁₀ groups"}, {"frequency_cm-1": 622, "symmetry": "E", "area_percent_of_strongest": null, "kinetic_energy_and_motion": "O 64%, B 36%; bends B₅O₁₀ groups"}, {"frequency_cm-1": 630, "symmetry": "A1", "area_percent_of_strongest": null, "kinetic_energy_and_motion": "O 74%, B 26%; bends B₅O₁₀ groups"}, {"frequency_cm-1": 701, "symmetry": "E", "area_percent_of_strongest": null, "kinetic_energy_and_motion": "B 78%, O 22%; bends B₅O₁₀ groups"}, {"frequency_cm-1": 704, "symmetry": "E", "area_percent_of_strongest": null, "kinetic_energy_and_motion": "B 78%, O 22%; bends B₅O₁₀ groups"}, {"frequency_cm-1": 704, "symmetry": "A1", "area_percent_of_strongest": null, "kinetic_energy_and_motion": "B 78%, O 22%; bends B₅O₁₀ groups"}, {"frequency_cm-1": 729, "symmetry": "E", "area_percent_of_strongest": null, "kinetic_energy_and_motion": "B 74%, O 26%; bends B₅O₁₀ groups"}, {"frequency_cm-1": 739, "symmetry": "E", "area_percent_of_strongest": null, "kinetic_energy_and_motion": "B 71%, O 29%; bends B₅O₁₀ groups"}, {"frequency_cm-1": 744, "symmetry": "A1", "area_percent_of_strongest": null, "kinetic_energy_and_motion": "B 73%, O 27%; bends B₅O₁₀ groups"}, {"frequency_cm-1": 749, "symmetry": "E", "area_percent_of_strongest": null, "kinetic_energy_and_motion": "O 86%; bends B₅O₁₀ groups"}, {"frequency_cm-1": 755, "symmetry": "E", "area_percent_of_strongest": null, "kinetic_energy_and_motion": "O 92%; stretches B–O symmetrically"}, {"frequency_cm-1": 757, "symmetry": "A1", "area_percent_of_strongest": null, "kinetic_energy_and_motion": "O 93%"}, {"frequency_cm-1": 786, "symmetry": "E", "area_percent_of_strongest": null, "kinetic_energy_and_motion": "O 66%, B 34%; stretches B–O symmetrically"}, {"frequency_cm-1": 937, "symmetry": "E", "area_percent_of_strongest": null, "kinetic_energy_and_motion": "O 73%, B 27%; stretches B–O"}, {"frequency_cm-1": 942, "symmetry": "A1", "area_percent_of_strongest": null, "kinetic_energy_and_motion": "O 84%, B 16%; stretches B–O"}, {"frequency_cm-1": 945, "symmetry": "E", "area_percent_of_strongest": null, "kinetic_energy_and_motion": "O 60%, B 40%; stretches B–O"}, {"frequency_cm-1": 949, "symmetry": "A1", "area_percent_of_strongest": null, "kinetic_energy_and_motion": "O 52%, B 48%; stretches B–O"}, {"frequency_cm-1": 951, "symmetry": "E", "area_percent_of_strongest": null, "kinetic_energy_and_motion": "O 52%, B 48%; stretches B–O"}, {"frequency_cm-1": 1037, "symmetry": "E", "area_percent_of_strongest": null, "kinetic_energy_and_motion": "B 62%, O 38%; stretches B–O"}, {"frequency_cm-1": 1050, "symmetry": "E", "area_percent_of_strongest": null, "kinetic_energy_and_motion": "O 80%, B 20%; stretches B–O antisymmetrically"}, {"frequency_cm-1": 1051, "symmetry": "E", "area_percent_of_strongest": null, "kinetic_energy_and_motion": "O 79%, B 21%; stretches B–O antisymmetrically"}, {"frequency_cm-1": 1052, "symmetry": "A1", "area_percent_of_strongest": null, "kinetic_energy_and_motion": "O 79%, B 21%; stretches B–O antisymmetrically"}, {"frequency_cm-1": 1221, "symmetry": "E", "area_percent_of_strongest": null, "kinetic_energy_and_motion": "B 63%, O 37%; stretches B–O antisymmetrically"}, {"frequency_cm-1": 1225, "symmetry": "A1", "area_percent_of_strongest": null, "kinetic_energy_and_motion": "B 63%, O 37%; stretches B–O antisymmetrically"}, {"frequency_cm-1": 1227, "symmetry": "E", "area_percent_of_strongest": null, "kinetic_energy_and_motion": "B 63%, O 37%; stretches B–O antisymmetrically"}, {"frequency_cm-1": 1259, "symmetry": "E", "area_percent_of_strongest": null, "kinetic_energy_and_motion": "B 75%, O 25%; stretches B–O"}, {"frequency_cm-1": 1333, "symmetry": "E", "area_percent_of_strongest": null, "kinetic_energy_and_motion": "B 67%, O 33%; stretches B–O"}, {"frequency_cm-1": 1341, "symmetry": "A1", "area_percent_of_strongest": null, "kinetic_energy_and_motion": "B 67%, O 33%; stretches B–O"}, {"frequency_cm-1": 1378, "symmetry": "E", "area_percent_of_strongest": null, "kinetic_energy_and_motion": "B 73%, O 27%; stretches B–O"}, {"frequency_cm-1": 1381, "symmetry": "E", "area_percent_of_strongest": null, "kinetic_energy_and_motion": "B 73%, O 27%; stretches B–O"}, {"frequency_cm-1": 1393, "symmetry": "A1", "area_percent_of_strongest": null, "kinetic_energy_and_motion": "B 72%, O 28%; stretches B–O"}, {"frequency_cm-1": 1441, "symmetry": "E", "area_percent_of_strongest": null, "kinetic_energy_and_motion": "B 75%, O 25%; stretches B–O"}, {"frequency_cm-1": 1478, "symmetry": "E", "area_percent_of_strongest": null, "kinetic_energy_and_motion": "B 72%, O 27%; stretches B–O"}, {"frequency_cm-1": 1528, "symmetry": "A1", "area_percent_of_strongest": null, "kinetic_energy_and_motion": "B 71%, O 29%; stretches B–O"}], "optical_modes_by_where_symmetry_allows_them": {"Raman": "25A1", "infrared": "29A2", "Raman and infrared": "54E"}, "mean_electronic_permittivity_in_PBEsol": null}, "ground_state": {"method": "r²SCAN", "program": "dft", "energy_above_hull_meV_per_atom": 6, "magnetic_order": "ferromagnetic", "kind_of_order_is_decided_in_this_method": false}, "notes_on_the_results": {"notes": ["Its lines under 50 cm⁻¹ aren't counted among the strongest, in the shares or in the efficiencies. They lie close to the laser's own line, and their areas go nearly as the inverse square of an unsure frequency. As calculated, and in percent of the strongest line above 50 cm⁻¹, the area is 30 at 37 cm⁻¹.", "By the unsettled areas, the line of largest area above 50 cm⁻¹, at 51 cm⁻¹ and of symmetry A1, has an efficiency of 14.9 × 10⁻⁹ per cm and steradian, and 16% of the area of all the transverse lines above 50 cm⁻¹. Together, they have 92.0 × 10⁻⁹ per cm and steradian.", "In the vibration at 51 cm⁻¹, with the largest move of an atom taken as 0.1 Å, the first-order changes of length include −0.02 to +0.04 Å for K–O (2.72 to 3.02 Å long, and changing most at 2.72).", "For the three strongest lines above 50 cm⁻¹ by the unsettled areas, the sites with at least 15% of the kinetic energy are: O5 (30%), O2 (19%) and K2 (18%) in the A1 line at 51 cm⁻¹; O3 (29%) and O1 (26%) in the A1 line at 942 cm⁻¹; O2 (32%), O3 (30%) and O1 (28%) in the A1 line at 757 cm⁻¹. An element's sites are numbered in the structure's order.", "The lowest frequency is too near zero to tell whether the crystal would distort, since for such a vibration a real one under 60 cm⁻¹ can't be told from an imaginary one.", "An imaginary mode, A2 at 30i cm⁻¹, isn't Raman-active, and so isn't among the lines.", "Its harmonic spectrum, by frozen waves, has a mode of 32i cm⁻¹ at q = (1/2, 0, 1/2), so the crystal may distort at 0 K, and all of this is for the undistorted structure.", "The remaining notes are on the crystal's structure and ground state.", "The magnetic order is undecided, since the lowest states are too close to rank with confidence."]}, "run_times": {"this_property": ["r²SCAN finite-difference Γ-point phonons with their ground state (55 atoms, 3×3×3 k-mesh, spin-polarised): 59 min on 16 vCPUs (Intel Xeon).", "PBEsol single point, 3 runs (55 atoms, spin-polarised): from 17 s (3×3×3 k-mesh) to 52 s (54 k-points) on 16 vCPUs (Intel Xeon), summing to 87 s.", "PBEsol DFPT Raman tensors and χ⁽²⁾ with their ground state (55 atoms, 2×2×2 k-mesh, 4×4×4 k-mesh for the field's response in a reduced basis, spin-polarised): 50 min on 32 vCPUs (Intel Xeon).", "PBEsol DFPT permittivity and Born charges with their ground state (55 atoms, 3×3×3 k-mesh, further k-points of its own for the field's response, spin-polarised): 2.1 min on 16 vCPUs (Intel Xeon).", "PBEsol single point with band energies, 2 runs (55 atoms, 54 k-points, spin-polarised): 1.9 min (bands at 17 k-points) and 1.9 min (bands at 29 k-points) on 16 vCPUs (Intel Xeon).", "Together these used 45 vCPU-hours."]}}